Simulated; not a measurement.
{"formula": "LaNiRuSi2", "space_group": "I-4m2", "property": "surface energy and work function", "of": {"face": "(0 0 1)", "terminations": ["half a plane of La, with Si at 1.40 Å beneath it as cut", "half a plane of La, with Si at 1.40 Å beneath it as cut"]}, "method": {"name": "r²SCAN on a slab", "program": "dft", "known_error": "In our r²SCAN tests, work functions were 0.2 eV too low on average and up to 0.7 (37 faces of 16 crystals), and five elements' mean surface energies within 21% of measurement; compounds' are untested."}, "notes": ["The slab has no spin, so any moment that Ni would take up at the face is left out.", "The surface stress is rough: in our test on one face of a metal, it went from 0.8 to 1.9 N/m with the mesh and the thickness.", "The cut leaves half of one plane on each side, and a face that ends in a whole plane can have very different values.", "The cut breaks 24.6 La–Si (3.18 Å), 12.3 La–Ni (3.31 Å), 12.3 La–Ru (3.31 Å) and 6.1 La–La (4.04 Å) bonds per nm², for the two new faces together.", "The slab's two sides end in the same planes, but their atoms may lie differently, so its energy and stress are their means, and any pair of numbers has one for each.", "The slab is bare and stoichiometric. A learned potential (PET-OMat) chose its cut and starting positions, from which r²SCAN relaxed it, with its middle held. A reconstruction may have been missed, and no other thickness was tried."], "values": {"mean_surface_energy_J_per_m2": 1.44, "work_function_eV": [2.21, 2.35], "mean_tensile_surface_stress_averaged_over_directions_N_per_m": 1.0, "outer_atoms_move_out_from_slab_middle_A": [{"La": -0.3}, {"La": -0.31}]}, "structure": {"cell": {"a": 4.035, "c": 10.475}, "sites": [["La", "2a", 0, 0, 0], ["Ni", "2c", 0, 0.5, 0.25], ["Ru", "2d", 0, 0.5, 0.75], ["Si", "4e", 0, 0, 0.3661]], "relaxed_in": "r²SCAN", "starting_structure": "a calculated one from the Alexandria database", "slab": {"atoms": 30, "thickness_A": 15.7, "surface_cell": {"a": 4.04, "b": 8.07, "gamma": 90.0}}}, "ground_state": {"method": "r²SCAN", "program": "dft", "energy_above_hull_meV_per_atom": 36, "magnetic_order": "none"}, "notes_on_the_results": {"notes": ["Another cut of this face gives 1.37 J/m², as the mean of its two sides.", "Another cut of this face gives 1.45 J/m²."]}, "run_times": {"this_property": ["The learned potential PET-OMat, first guess at the structure, which DFT may not use (5 atoms): 7 s on 4 vCPUs (Intel Xeon).", "The learned potential PET-OMat, screening and relaxations of candidate slabs, 3 runs (at most 112 atoms): from 25 s (1 face) to 2.6 min (12 faces) on 16 vCPUs, summing to 4.0 min.", "r²SCAN relaxation in a fixed cell, 6 runs (cell with vacuum): from 32 s (15 atoms, 81 k-points, 5 steps) to 2.2 min (30 atoms, 45 k-points, 5 steps) on 16 vCPUs (Intel Xeon), summing to 8.5 min.", "r²SCAN single point, 8 runs: from 40 s (15 atoms, 196 k-points, cell with vacuum) to 2.0 min (30 atoms, 98 k-points, cell with vacuum) on 16 vCPUs (Intel Xeon), summing to 9.7 min.", "r²SCAN single point, 3 runs (5 atoms): from 82 s (2,548 k-points) to 2.9 min (2,450 k-points) on 4 vCPUs (Intel Xeon), summing to 6.5 min.", "Together these used 6.4 vCPU-hours.", "These runs were for 6 cuts of its faces together."]}}